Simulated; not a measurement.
{"formula": "Ag2AlSnS4", "space_group": "I-4", "property": "magnetic moments under pressure", "method": {"name": "r²SCAN, from cells of slightly less and more volume with the shape and atoms relaxed, at 0 K", "program": "dft", "known_error": "In our tests of r²SCAN on three strongly magnetic metals, the net moment's fall with pressure was within 12% of the measured one in two of them, but three times too small in YFe₂, and in 29 crystals whose d ln m/d ln V was 1 or more, another meta-GGA found no magnetic order in half, and typically differed by a factor of two in the rest."}, "notes": ["The values leave out spin–orbit coupling."], "caution": "Some of these results are doubtful; see the notes after them.", "structure": {"cell": {"a": 5.819, "c": 11.239}, "sites": [["Ag", "2a", 0, 0, 0], ["Ag", "2c", 0, 0.5, 0.25], ["Al", "2b", 0, 0, 0.5], ["Sn", "2d", 0, 0.5, 0.75], ["S", "8g", 0.2233, 0.2317, 0.3867]], "relaxed_in": "r²SCAN", "starting_structure": "a calculated one from the Alexandria database"}, "values": {"log_moment_slope_with_log_volume": 0.28, "hydrostatic_bulk_modulus_GPa": 58.5}, "ground_state": {"method": "r²SCAN", "program": "dft", "energy_above_hull_meV_per_atom": 99, "magnetic_order": "ferromagnetic", "kind_of_order_is_decided_in_this_method": false}, "notes_on_the_results": {"notes": ["With 2% less and more volume (steps of 0.02 in ln V), and the shape and atoms relaxed, in the same magnetic order, the pressure changes by +1.23 and −1.11 GPa, which is a bulk modulus of 58.5 GPa. Each 1% of volume changes a by 0.34% and c by 0.32%.", "The integral of the spin density's size, which is 0.13 μB per atom, changes by −0.58% when squeezed and by +0.54% when stretched, so d ln m/d ln V is 0.28. The net moment changes by −0.004 and +0.003 μB per formula unit.", "In this method a strain lowers the structure's energy, so it is mechanically unstable, and these results are for it with its symmetry kept.", "The remaining notes are on the crystal's structure and ground state.", "The magnetic order is undecided, since a rougher run with opposed spins, which are slight within the atomic spheres, ended near or below parallel spins and wasn't followed up. DFT often gives a metal weak moments that the real one lacks, so this one's may not be real."]}, "run_times": {"this_property": ["r²SCAN relaxation in a fixed cell, 5 runs (8 atoms, 432 k-points, spin-polarised): from 10 s (1 step) to 43 s (3 steps) on 16 vCPUs, summing to 1.7 min."]}}